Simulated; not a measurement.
{"formula": "Sr10CoFe4Mo5O30", "space_group": "P1", "property": "band gap and magnetic moments under pressure", "method": {"name": "r²SCAN+U (U = 2.3 eV on Co, 2.5 eV on Fe and 2.7 eV on Mo), from cells of slightly less and more volume with the shape and atoms relaxed, at 0 K", "program": "dft", "known_error": "In our tests of r²SCAN on nine mostly stiff crystals without moments, the gap's dE/d ln V was on average 1.0 eV from the measured one and its dE/dP 7 meV per GPa, though a soft crystal's error per GPa can be many times that, and those tests say nothing of a magnet's slopes."}, "notes": ["The remaining notes are on the crystal's structure and ground state.", "The crystal's structure is within 0.1 Å of space group P-1.", "In our tests on oxides, the gap in r²SCAN with a U missed measured ones by 0.5 eV on average, and was about as often too wide as too narrow.", "r²SCAN+U can choose the wrong magnetic order, or give one to a crystal that really has none.", "With a U, an order of the d orbitals can distort a crystal far more than it really does."], "caution": "Some of these results are doubtful; see the notes after them.", "structure": {"cell": {"a": 7.979, "b": 9.661, "c": 9.689, "alpha": 80.16, "beta": 66.11, "gamma": 65.98}, "sites": [["Sr", "1a", 0, 0, 0], ["Sr", "1a", 0.0934, 0.6023, 0.2015], ["Sr", "1a", 0.1986, 0.1994, 0.397], ["Sr", "1a", 0.2961, 0.7987, 0.6029], ["Sr", "1a", 0.3965, 0.4008, 0.7959], ["Sr", "1a", 0.4912, 0.0024, 0.0014], ["Sr", "1a", 0.5978, 0.6002, 0.1965], ["Sr", "1a", 0.6947, 0.1991, 0.3998], ["Sr", "1a", 0.7964, 0.7992, 0.599], ["Sr", "1a", 0.8918, 0.4023, 0.7999], ["Co", "1a", 0.4455, 0.7008, 0.8991], ["Fe", "1a", 0.0454, 0.3005, 0.0994], ["Fe", "1a", 0.2462, 0.4996, 0.4993], ["Fe", "1a", 0.6448, 0.901, 0.3004], ["Fe", "1a", 0.8461, 0.0996, 0.6992], ["Mo", "1a", 0.1473, 0.8993, 0.2998], ["Mo", "1a", 0.345, 0.1003, 0.6998], ["Mo", "1a", 0.5452, 0.3016, 0.0983], ["Mo", "1a", 0.7463, 0.4999, 0.4988], ["Mo", "1a", 0.9445, 0.701, 0.9002], ["O", "1a", 0.0127, 0.9705, 0.5026], ["O", "1a", 0.0372, 0.4923, 0.9698], ["O", "1a", 0.0547, 0.1082, 0.2257], ["O", "1a", 0.0854, 0.6268, 0.6925], ["O", "1a", 0.1065, 0.079, 0.7114], ["O", "1a", 0.1794, 0.7193, 0.8895], ["O", "1a", 0.2125, 0.1689, 0.9037], ["O", "1a", 0.2373, 0.6965, 0.3676], ["O", "1a", 0.2554, 0.3035, 0.6315], ["O", "1a", 0.2823, 0.8311, 0.0925], ["O", "1a", 0.312, 0.28, 0.1109], ["O", "1a", 0.3789, 0.9242, 0.2868], ["O", "1a", 0.4081, 0.3707, 0.3081], ["O", "1a", 0.4349, 0.8957, 0.7695], ["O", "1a", 0.4545, 0.5056, 0.0306], ["O", "1a", 0.4778, 0.0327, 0.4959], ["O", "1a", 0.5121, 0.4811, 0.5087], ["O", "1a", 0.5849, 0.1187, 0.6896], ["O", "1a", 0.6079, 0.5732, 0.7035], ["O", "1a", 0.6362, 0.0951, 0.1726], ["O", "1a", 0.6543, 0.7097, 0.4276], ["O", "1a", 0.6786, 0.2302, 0.8961], ["O", "1a", 0.7146, 0.6765, 0.9071], ["O", "1a", 0.7777, 0.321, 0.0905], ["O", "1a", 0.8118, 0.7672, 0.1035], ["O", "1a", 0.8368, 0.2972, 0.5697], ["O", "1a", 0.855, 0.9014, 0.8279], ["O", "1a", 0.8794, 0.4348, 0.2943], ["O", "1a", 0.9124, 0.8827, 0.3075], ["O", "1a", 0.9779, 0.5226, 0.4911]], "relaxed_in": "r²SCAN+U (U = 2.3 eV on Co, 2.5 eV on Fe and 2.7 eV on Mo)", "starting_structure": "a calculated one from the Materials Project"}, "values": {"gap_slope_with_pressure_meV_per_GPa": null, "gap_slope_with_log_volume_eV": null, "least_direct_gap_slope_with_log_volume_eV": null, "log_moment_slope_with_log_volume": -1.04, "hydrostatic_bulk_modulus_GPa": 139}, "ground_state": {"method": "r²SCAN+U", "program": "dft", "energy_above_hull_meV_per_atom": 11, "band_gap_eV": 0.68, "magnetic_order": "ferrimagnetic"}, "notes_on_the_results": {"notes": ["With 2% less and more volume (steps of 0.02 in ln V), and the shape and atoms relaxed, in the same magnetic order, the pressure changes by +2.85 and −2.70 GPa, which is a bulk modulus of 139 GPa. Each 1% of volume changes a by 0.17%, b by 0.35% and c by 0.38%, and the angles too.", "The r²SCAN+U gap changes by −149 meV when squeezed and by +124 meV when stretched. Those make no single slope. The squeezed side alone gives a dE/d ln V of 7.47 eV and the stretched side 6.22, and neither counts as a result.", "The least direct gap is given no slope, since the cell folds the bands of a smaller one.", "The integral of the spin density's size, which is 0.41 μB per atom, changes by +2.48% when squeezed and by −1.70% when stretched, so d ln m/d ln V is −1.04. The net moment doesn't change.", "Its elastic constants didn't settle whether the structure is mechanically stable, and these results are for it with its symmetry kept.", "The remaining notes are on the crystal's structure and ground state.", "The crystal's relaxation began in space group I4/m with 50 atoms in the primitive cell, and didn't keep that symmetry.", "By learned potentials' estimate, a mixture with Sr₂₀CoFe₉Mo₁₀O₆₀ (from the Materials Project, space group P-1), which is not calculated here, lies about 4 meV per atom below the lowest calculated mixture of competing phases. That is too little for an estimate to count, so the energy above the hull may be too low. The estimate rests on a structure that a learned potential relaxed, and DFT didn't.", "The lowest calculated mixture of competing phases rests on the fitted energy of Co, with which that metal's compounds are usually off by 0.1 eV for each of its atoms, and seldom by over 0.3. Alloys and other metal-rich compounds of Co are left out in r²SCAN+U, and one of them might lower the mixture."]}, "run_times": {"this_property": ["r²SCAN+U relaxation in a fixed cell, 11 runs (50 atoms, 80 k-points, spin-polarised): from 6.5 min (4 steps) to 44 min (7 steps) on 16 vCPUs, summing to 4.4 h.", "r²SCAN+U single point with band energies, 3 runs (50 atoms, 80 k-points, bands at 66 k-points, spin-polarised): 7.4 to 9.2 min each on 16 vCPUs (Intel Xeon), summing to 24 min.", "Together these used 77 vCPU-hours."]}}